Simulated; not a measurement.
{"formula": "AgAl6", "space_group": "P-1", "property": "orbital make-up of the electronic states", "method": {"name": "r²SCAN, with Löwdin's projections of the states", "program": "our DFT code", "known_error": "In our tests on 61 crystals, our DFT code and VASP agreed within 0.05 eV on a centre and 1 point on a share nine times in ten, but another choice of orbitals often changes a share by 10 to 60% of itself, and typically moves a centre by 0.1 eV, or by 0.3 for an early metal's d and 0.7 for a metal's p."}, "notes": ["Our DFT code projects the states on free atoms' orbitals, made orthogonal by Löwdin's method, and our own script averages over energy, so counts and shares are approximate.", "A shell's centre is the mean energy of the middle 80% of its filled states, over all its element's atoms, and its marks are the means around their 10% and 90% points. Its count includes its share of the bonds, so a formally empty shell has one too.", "Energies are from the Fermi level, and states are counted down to −12 eV, or −17 for Al 3p. A shell may have gaps between its marks, so its centre is a mean and needn't be a level. Weight in a distant band can pull a mark far out, and the centre too.", "Densities of states are of both spins, and are converged to about 5%, except beside narrow peaks and in dips. Those at the Fermi level are averaged over about 0.1 eV, so beside a steep edge they take in its tail.", "The rest of the states lies in shells that aren't named, such as most elements' outer s, or in no orbital, as between the atoms. Most metals' empty p shells aren't projected on, so their neighbours' counts and shares take in part of that weight.", "The remaining notes are on the crystal's structure and ground state.", "The crystal's structure is within 0.1 Å of space group C2/m."], "caution": "The crystal's structure or ground state is in some doubt; see the notes after the results.", "values": {"filled_shells": {"Ag 4d": {"electrons_per_atom": 9.7, "centre_eV": -6.06, "lower_mark_eV": -7.0, "upper_mark_eV": -4.4}, "Al 3p": {"electrons_per_atom": 2.1, "centre_eV": -4.49, "lower_mark_eV": -8.9, "upper_mark_eV": -0.9}}, "states_at_the_fermi_level_per_eV_per_atom": 0.36, "mean_states_per_eV_per_atom_in_ranges_from_the_fermi_level": {"−1.5 to 0 eV": 0.34, "−0.3 to 0 eV": 0.36, "0 to 0.3 eV": 0.37, "0 to 1.5 eV": 0.37}, "shares_at_the_fermi_level_percent": {"Al 3p": 60, "Ag 4d": 4, "the rest": 37}, "states_at_the_fermi_level_per_eV_per_atom_of_its_element": {"Ag 4d": 0.092, "Al 3p": 0.25}}, "structure": {"cell": {"a": 4.033, "b": 4.899, "c": 6.346, "alpha": 83.38, "beta": 90.18, "gamma": 66.12}, "sites": [["Ag", "1a", 0, 0, 0], ["Al", "2i", 0.1446, 0.7103, 0.427], ["Al", "2i", 0.2821, 0.4358, 0.8548], ["Al", "2i", 0.43, 0.139, 0.2907]], "relaxed_in": "r²SCAN", "starting_structure": "a calculated one from the Alexandria database"}, "ground_state": {"method": "r²SCAN", "program": "our DFT code", "energy_above_hull_meV_per_atom": 52, "magnetic_order": "none"}, "notes_on_the_results": {"notes": ["Within 1.5 eV of the Fermi level the density of states, per eV and atom and averaged over about 0.1 eV, is highest (0.39) at the upper end of that range. Within 1.5 eV of the Fermi level it is lowest (0.31) at −0.95 eV.", "The remaining notes are on the crystal's structure and ground state.", "Another structure of this formula, one from Alexandria in space group R-3m, lies 40 meV per atom below the crystal."]}, "run_times": {"this_property": ["Our DFT code, r²SCAN single point with density of states (7 atoms, 480 k-points, 2,970-point k-mesh for the density of states): 13 s on 16 vCPUs (AMD EPYC)."]}}